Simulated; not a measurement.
{"formula": "AuZn3", "space_group": "P6_3/mmc", "property": "Mössbauer parameters", "of": {"nucleus": "197Au"}, "method": {"name": "r²SCAN", "program": "dft", "known_error": "Those of linear gold(I) were 11 to 38% too small, and those of square-planar gold(III) up to 1.9 mm/s off, most of all where the measured one is near zero."}, "notes": ["Spin–orbit coupling is left out, which can move the gradients at and beside Au. In our tests it moved some heavy elements' by next to nothing, and Bi's in Bi₂Se₃ by over half.", "The line was fitted to shifts from −1.47 to +2.45 mm/s, so one outside that range may be further off."], "caution": "The crystal's structure or ground state is in some doubt; see the notes after the results.", "values": {"sites": {"Au": {"isomer_shift_mm_per_s": null, "quadrupole_splitting_mm_per_s": -0.82, "Vzz_1e21_V_per_m2": -7.73, "asymmetry": 0, "Vzz_axis": "along c (towards a neighbouring Zn)"}}}, "structure": {"cell": {"a": 4.36, "c": 7.827}, "sites": [["Au", "2c", "1/3", "2/3", 0.25], ["Zn", "2b", 0, 0, 0.25], ["Zn", "4f", "1/3", "2/3", 0.5823]], "relaxed_in": "r²SCAN", "starting_structure": "a calculated one from the Alexandria database"}, "ground_state": {"method": "r²SCAN", "program": "dft", "energy_above_hull_meV_per_atom": 20, "magnetic_order": "none"}, "notes_on_the_results": {"notes": ["The parameters are for atoms at rest. Velocities are for the γ ray of 77.3 keV. The splitting has the sign of eQVzz, for the ground level's tabulated quadrupole moment Q of +547 mb (Stone, IAEA, INDC(NDS)-0833, 2021).", "At Au the isomer shift comes out as +3.43 mm/s.", "At Au, a coarser mesh of k-points changes the quadrupole splitting by 0.15 mm/s.", "By Löwdin's projections in the DFT code, Au's d orbitals hold 9.75 electrons, and dxy + dx²−y² − (dxz + dyz)/2 − dz² is 0.00, with z along the axis of Vzz. These counts move charge from anions to cations, so they compare only between sites with like neighbours, and to about 0.03 electron. A positive imbalance makes Vzz more positive, but uneven p orbitals, which aren't counted, often outweigh it.", "The isomer shift is against a source in Pt, from the density at the nucleus by a straight line that is fitted to the measured shifts of 12 sites. It misses those by nearly a fifth of their range, so the shift isn't given as a value.", "The remaining notes are on the crystal's structure and ground state.", "The crystal lies 20 meV per atom above another structure of this formula, a measured one (COD 1510324) in space group Pm-3n."]}, "run_times": {"this_property": ["r²SCAN single point with electric field gradients (8 atoms, 3,971 k-points): 75 s on 4 vCPUs (Intel Xeon).", "r²SCAN single point with electric field gradients on a coarser k-mesh as a check (8 atoms, 1,800 k-points): 19 s on 4 vCPUs (Intel Xeon).", "r²SCAN single point (8 atoms, 847 k-points): 32 s on 4 vCPUs (Intel Xeon).", "Together these used 8.4 vCPU-minutes."]}}